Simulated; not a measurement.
{"formula": "K2CuSbCl6", "space_group": "P1", "property": "relaxed structure and formation energy", "method": {"name": "r²SCAN+rVV10", "program": "dft"}, "notes": ["A learned potential took the relaxation's first steps, and DFT finished it. No distortion of lower symmetry was looked for, except any that an order of spins or orbitals brings, so the crystal may be unstable against one.", "The values with spin–orbit coupling rest on a further run, with no atom moved. All the others leave it out.", "The hull is built from a list of measured and predicted phases of these elements, in the same method. Most of those were relaxed by a learned potential and then loosely by DFT, which in a few left the potential's cell as it was.", "In our tests the cohesive energies of 22 transition metals missed by 0.4 eV per atom on average, and a compound carries its elements' errors in proportion.", "A label such as K1 counts that element's sites, in the structure's order.", "The formation energy is relative to bcc K, fcc Cu, rhombohedral Sb and Cl₂ molecules.", "r²SCAN binds monovalent Cu in halides too weakly against divalent Cu and the metal, by 0.3 to 0.5 eV for each Cu atom in our tests against measurement. So it makes the real CuCl, CuBr and CuI unstable, and halides with less Cu too stable.", "r²SCAN+rVV10 puts Cu's and Ag's filled d levels too high, so such a compound's gap is typically 1 to 2 eV too narrow, and can close.", "With spin–orbit coupling a gap in r²SCAN+rVV10 is usually too narrow, so it needn't be nearer the real one than the gap without."], "values": {"formation_energy_eV_per_atom": -1.478, "energy_above_hull_meV_per_atom": 38, "cohesive_energy_eV_per_atom": 3.14, "band_gap_eV": 2.04, "gap_is_direct": false, "least_direct_gap_eV": 2.14, "density_g_per_cm3": 2.85, "volume_Å3_per_atom": 27.79, "magnetic_order": "none", "formation_energy_with_spin_orbit_eV_per_atom": -1.474, "band_gap_with_spin_orbit_eV": 1.91, "least_direct_gap_with_spin_orbit_eV": 2.01, "dimensions_of_bonding": 3, "is_polar": true, "nearest_neighbours_Å": {"Cu–Cl": 2.25, "Sb–Cl": 2.51, "K–Cl": 3.0}, "neighbours": {"K1": "7 Cl at 3.00 to 3.60 Å [2 more Cl at 4.30 to 4.41 Å]", "K2": "7 Cl at 3.12 to 3.61 Å and 1 Cu at 3.46 Å [1 more Cl at 4.08 Å]", "Cu": "4 Cl (1 at 2.25, 2 at 2.29 and 1 at 2.32 Å) [CuCl₄ tetrahedron, angles 103 to 115°]", "Sb": "6 Cl at 2.51 to 2.91 Å [SbCl₆ octahedron, uneven bonds, angles 81 to 96°]", "Cl1": "1 Sb at 2.51 Å and 2 K at 3.13 and 3.23 Å", "Cl2, Cl5 and Cl6": "1 Cu at 2.25 to 2.32 Å, 1 Sb at 2.68 to 2.79 Å and 2 K at 3.00 to 3.31 Å", "Cl3": "1 Sb at 2.52 Å and 3 K (1 at 3.25, 1 at 3.31 and 1 at 3.60 Å)", "Cl4": "1 Cu at 2.29 Å, 1 Sb at 2.91 Å and 3 K (1 at 3.11, 1 at 3.12 and 1 at 3.61 Å)"}, "lowest_mixture_of_other_formulas": [{"formula": "K2SbCl5", "space_group": "P2_1/c", "share_of_atoms": 0.8, "formation_energy_eV_per_atom": -1.736, "structure_is_from": "the Materials Project"}, {"formula": "Cu3Cl4", "space_group": "I-42m", "share_of_atoms": 0.175, "formation_energy_eV_per_atom": -0.725, "structure_is_from": "OQMD"}, {"formula": "Cu", "share_of_atoms": 0.025}], "energy_above_that_mixture_meV_per_atom": 38}, "structure": {"cell": {"a": 6.57, "b": 7.446, "c": 7.366, "alpha": 120.31, "beta": 100.22, "gamma": 105.48}, "sites": [["K", "1a", 0, 0, 0], ["K", "1a", 0.3607, 0.8225, 0.4607], ["Cu", "1a", 0.771, 0.5773, 0.2369], ["Sb", "1a", 0.1763, 0.4071, 0.7127], ["Cl", "1a", 0.4073, 0.2629, 0.4821], ["Cl", "1a", 0.3941, 0.3792, 0.0359], ["Cl", "1a", 0.4488, 0.8164, 0.9053], ["Cl", "1a", 0.8754, 0.9438, 0.5415], ["Cl", "1a", 0.9397, 0.4133, 0.3776], ["Cl", "1a", 0.9535, 0.5895, 1.0029]], "relaxed_in": "r²SCAN+rVV10", "before_relaxation": {"source": "a calculated one from the Alexandria database", "space_group": "P1", "cell": {"a": 6.872, "b": 7.503, "c": 7.508, "alpha": 118.09, "beta": 101.15, "gamma": 106.81}, "sites": [["K", "1a", 0, 0, 0], ["K", "1a", 0.3705, 0.807, 0.4405], ["Cu", "1a", 0.7838, 0.5763, 0.2308], ["Sb", "1a", 0.1704, 0.3981, 0.7073], ["Cl", "1a", 0.3862, 0.2561, 0.4846], ["Cl", "1a", 0.4068, 0.3906, 0.0361], ["Cl", "1a", 0.4392, 0.8012, 0.8785], ["Cl", "1a", 0.8784, 0.9305, 0.5344], ["Cl", "1a", 0.9367, 0.4006, 0.371], ["Cl", "1a", 0.9606, 0.5794, 0.998]]}}, "notes_on_the_results": {"notes": ["Through its 4 Cl, Cu shares corners with 4 Sb. Through its 6 Cl, Sb shares corners with 4 Cu. That count leaves out K.", "Another structure of this formula, one from the Materials Project in space group Fm-3m, lies 18 meV per atom above the crystal.", "No moments survive from a start with parallel spins.", "The band gap is indirect, from a point near k = (0.01, −0.34, 0.55) to the zone-boundary point k = (0.5, 0, 0). The least direct gap lies at the zone-boundary point k = (0.5, −0.5, 0). Here k is in the reciprocal axes of the conventional cell."], "on_the_method": {"known_error": "On compounds with a large volume per atom in our tests, it missed measured formation enthalpies by 0.06 eV per atom and volumes by 1.7% on average. Its competing phases and elements may have used any of our builds. Put on one zero, their energies agreed within 0.13 meV per atom in nine of ten, but about one magnetic run in fifty ended in another state."}}, "run_times": {"relaxation_and_ground_state": ["The learned potential PET-MAD, first guess at the structure, which DFT may not use (10 atoms): 16 s on 4 vCPUs (Intel Xeon).", "r²SCAN+rVV10 single point, 2 runs (10 atoms): 10 s (36 k-points, spin-polarised) and 16 s (150 k-points) on 16 vCPUs (Intel Xeon).", "r²SCAN+rVV10 single point (10 atoms, 3×3×3 k-mesh): 13 s on 4 vCPUs (Intel Xeon).", "r²SCAN+rVV10 relaxation (10 atoms, 36 k-points, 7 steps): 15 s on 16 vCPUs (Intel Xeon).", "r²SCAN+rVV10 single point with band energies, 3 runs (10 atoms, 36 k-points): from 8 s (bands at 45 k-points) to 18 s (bands at 143 k-points) on 16 vCPUs (Intel Xeon), summing to 36 s.", "r²SCAN+rVV10 single point with band energies (10 atoms, 36 k-points, bands at 15 k-points): 20 s on 4 vCPUs (Intel Xeon).", "r²SCAN+rVV10+SOC single point with band energies, 2 runs (10 atoms, 3×3×3 k-mesh): 12 s (bands at 13 k-points) and 16 s (with a search for the band edges over many further k-points) on 16 vCPUs (Intel Xeon).", "Together these used 31 vCPU-minutes."]}}